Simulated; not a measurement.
{"formula": "MgP4", "space_group": "P2_1/c", "property": "point defect", "of": {"defect": "As on P's site", "site": ["P", "4e", 0.2536, 0.206, 0.7536]}, "method": {"name": "HSE06 supercell at one k-point, with the atoms held where r²SCAN left them after a search in PBEsol, and corrected for its size", "program": "VASP 6.6.1, with our DFT code for the band gap and the permittivities, and pydefect 0.10.1 for the correction"}, "notes": ["VASP then ran HSE06 on one of the defect's structures and on the perfect cell, with the atoms held. Those are the states that were stable in r²SCAN or might become so, and the hybrid hasn't tested any other charge. The valence-band top is the perfect cell's highest level, moved by r²SCAN's step from its k-point to the true top, and the gap of 1.2 eV is HSE06's by our DFT code.", "An electron that might trap itself beside it wasn't sought. Only the nearest neighbours are listed, so longer bonds may be left out."], "structure": {"cell": {"a": 5.176, "b": 5.104, "c": 7.56, "beta": 98.76}, "sites": [["Mg", "2a", 0, 0, 0], ["P", "4e", 0.2536, 0.206, 0.7536], ["P", "4e", 0.3975, 0.6086, 0.0994]], "relaxed_in": "r²SCAN", "starting_structure": "a measured one from the Crystallography Open Database"}, "values": {"host_band_gap_eV": 1.2, "stable_charges": [0], "transition_levels": []}, "ground_state": {"method": "r²SCAN", "program": "our DFT code", "energy_above_hull_meV_per_atom": 0, "magnetic_order": "none"}, "notes_on_the_results": {"notes": ["Charges from +2 to −2 were calculated, in a supercell of 50 atoms whose images lie 9.8 Å apart. There, at one mean-value k-point, away from Γ, VASP relaxed 16 defect structures with PBEsol, and then, with r²SCAN, the best at each charge that the defect held. A relaxation stops, often at its first step in the second functional, once it is predicted to gain under 4 meV more in the first or 8 meV in the second, and that gain is counted. One that runs out of steps may have up to 50 meV left. The size correction (after Kumagai and Oba) uses a static permittivity of 10.6 to 13.1 by axis. Of two sites it is on the one that is lowest at a charge of 0, by 0.02 eV in PBEsol. Its other charges were started only there, and on another site its levels may differ.", "The defect is neutral at every Fermi level, with no level found in the gap. No positive state was found to be stable in the gap. No negative state was found to be stable in the gap.", "Counting from the valence-band top, the study from r²SCAN's energies, in the same gap, has no level in the gap.", "At a charge of 0, it has 2 P at 2.30 Å and 2 Mg at 2.67 Å, where P had 2 P at 2.18 Å and 2 Mg at 2.62 to 2.65 Å.", "The remaining notes are on the crystal's structure and ground state.", "At its size, the gap in r²SCAN is typically 20 to 40% too narrow, by our tests, and can be under half the real one."], "on_the_method": {"known_error": "This sort of defect wasn't checked systematically, but donors' levels deeper than 0.1 eV were 0.3 eV from measured ones on average, and anion vacancies' 0.5 eV."}}, "run_times": {"this_property": ["Our DFT code, r²SCAN single point (10 atoms, 48 k-points): 5 s on 4 vCPUs (Intel Xeon 6975P-C).", "Our DFT code, HSE06 single point with band energies (10 atoms, 90 k-points, bands at 1 k-point): 37 s on 16 vCPUs (Intel Xeon).", "Our DFT code, r²SCAN single point with band energies (10 atoms, 96 k-points, bands at 4 k-points): 9 s on 4 vCPUs (Intel Xeon).", "Our DFT code, r²SCAN DFPT Γ-point phonons, permittivity and Born charges with their ground state (10 atoms, 120 k-points, further k-points of its own for the field's response): 48 s on 16 vCPUs (AMD EPYC).", "pydefect, finite-size charge corrections, 12 runs: 2 to 3 s each on 4 vCPUs (AMD EPYC), summing to 29 s.", "Its runs, timed or not, include those on the perfect crystal, and the semilocal search for the defect's structures."]}}